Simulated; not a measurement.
{"formula": "C24H20BCs", "space_group": "I-42m", "property": "band gap under pressure", "method": {"name": "r²SCAN+rVV10, from cells of slightly less and more volume with the shape and atoms relaxed, at 0 K", "program": "dft", "known_error": "In our tests of r²SCAN on nine mostly stiff crystals without moments, the gap's dE/d ln V was on average 1.0 eV from the measured one and its dE/dP 7 meV per GPa, though a soft crystal's error per GPa can be many times that."}, "notes": ["Its molecules, chains or layers are only weakly bound to one another, so the modulus, and any slope per GPa, is rough.", "The remaining notes are on the crystal's structure and ground state.", "The gap in r²SCAN+rVV10 is typically 20 to 30% too narrow, by our tests."], "caution": "Some of these results are doubtful; see the notes after them.", "structure": {"cell": {"a": 11.036, "c": 8.295}, "sites": [["Cs", "2a", 0, 0, 0], ["B", "2b", 0, 0, 0.5], ["C", "8i", 0.0829, 0.0829, 0.3785], ["C", "8i", 0.2116, 0.2116, 0.1347], ["C", "16j", 0.0408, 0.1933, 0.3154], ["C", "16j", 0.1032, 0.2568, 0.1963], ["H", "8i", 0.2408, 0.2408, 0.5393], ["H", "16j", 0.0447, 0.2295, 0.6418], ["H", "16j", 0.0662, 0.341, 0.1496]], "relaxed_in": "r²SCAN+rVV10", "starting_structure": "a measured one from the Crystallography Open Database"}, "values": {"gap_slope_with_pressure_meV_per_GPa": -120, "gap_slope_with_log_volume_eV": 1.05, "least_direct_gap_slope_with_log_volume_eV": 0.6, "hydrostatic_bulk_modulus_GPa": 8.8}, "ground_state": {"method": "r²SCAN+rVV10", "program": "dft", "energy_above_hull_meV_per_atom": 133, "band_gap_eV": 4.01, "magnetic_order": "none"}, "notes_on_the_results": {"notes": ["With 2% less and more volume (steps of 0.02 in ln V), and the shape and atoms relaxed, the pressure changes by +0.20 and −0.16 GPa, which is a bulk modulus of 8.8 GPa. Each 1% of volume changes a by 0.38% and c by 0.25%.", "The r²SCAN+rVV10 gap changes by −23 meV when squeezed and by +19 meV when stretched, so dE/d ln V is 1.05 eV and dE/dP is −119.6 meV per GPa.", "The least direct gap changes by −14 meV when squeezed and by +10 meV when stretched, so its dE/d ln V is 0.60 eV and its dE/dP is −67.9 meV per GPa.", "A slope of under 1 eV in the volume is within the method's error, so even its sign is unsure.", "The remaining notes are on the crystal's structure and ground state.", "Its volume ends 6% smaller than in the measured structure from which it began. The calculation leaves out thermal and zero-point expansion."]}, "run_times": {"this_property": ["r²SCAN+rVV10 relaxation in a fixed cell, 5 runs (46 atoms, 96 k-points): from 14 s (1 step) to 34 s (6 steps) on 16 vCPUs (AMD EPYC), summing to 1.8 min.", "r²SCAN+rVV10 single point with band energies, 3 runs (46 atoms, 3×3×3 k-mesh, bands at 32 k-points): 14 to 17 s each on 16 vCPUs (AMD EPYC), summing to 47 s.", "Together these used 42 vCPU-minutes."]}}